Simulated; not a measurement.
{"formula": "Tl2AlPu3O12", "space_group": "C2/m", "property": "relaxed structure and formation energy", "method": {"name": "r²SCAN", "program": "dft", "known_error": "On compounds of Pa to Cm in our tests, with or without rVV10, it missed over 50 measured formation enthalpies by 0.07 to 0.08 eV per atom and 147 volumes by 2.2% on average."}, "notes": ["A learned potential took the relaxation's first steps, and DFT finished it. No distortion of lower symmetry was looked for, except any that an order of spins or orbitals brings, so the crystal may be unstable against one.", "The values with spin–orbit coupling rest on a further run, with no atom moved and the spins started along c. All the others leave it out. With Pa to Cm we haven't tested the coupling's effect on the formation energy against measurement, and it can differ much between functionals and between programs.", "The hull is built from a list of measured and predicted phases of these elements, in the same method. Most of those were relaxed by a learned potential and then loosely by DFT, which in a few left the potential's cell as it was.", "In our tests the cohesive energies of Th to Cm missed by up to 1 eV per atom.", "The density takes Pu's mass number as 244.", "A label such as Pu1 counts that element's sites, in the structure's order.", "The formation energy is relative to hcp Tl, fcc Al, distorted δ-Pu (not its usual form, antiferromagnetic in r²SCAN, unlike the real metal) and O₂ molecules.", "Our list of phases has no other structure of this formula, so none was compared.", "A partly filled 5f shell has several states in r²SCAN, and a calculation can end in one that is up to 0.1 eV per atom above the lowest, with another gap and another ranking of the magnetic orders. An order of the 5f electrons can distort a crystal far more here than it really does: in our tests it strained a cubic one by 3.5%.", "The moments on plutonium are the spins alone, without the orbital moment, which opposes the spin and is usually as large or larger. The real moments on plutonium, and their order, may be quite different, or they may vanish.", "Plutonium has no stable isotope, so this crystal is radioactive.", "Its gap is called direct or indirect in the zone of the magnetic cell, which is twice as large as the crystal's primitive cell and folds its bands. r²SCAN puts the filled 5f levels of plutonium too high and the empty ones too low, so the real gap may be much wider than r²SCAN's, as it was by 1.5 to 2 eV in our tests of three dioxides.", "Its band edges weren't searched for again with spin–orbit coupling, so its gap with that may be too wide. Its two gaps alone don't show whether spin–orbit coupling has inverted the bands.", "With spin–orbit coupling a gap in r²SCAN is usually too narrow, unless the bands are inverted, so it needn't be nearer the real one than the gap without.", "r²SCAN can choose the wrong magnetic order, or give one to a crystal that really has none."], "caution": "Some of these results are doubtful; see the notes after them.", "values": {"formation_energy_eV_per_atom": -2.32, "energy_above_hull_meV_per_atom": 150, "cohesive_energy_eV_per_atom": 5.18, "band_gap_eV": 1.01, "gap_is_direct": false, "least_direct_gap_eV": 1.05, "density_g_per_cm3": 7.58, "volume_Å3_per_atom": 16.55, "magnetic_order": "antiferromagnetic", "kind_of_order_is_decided_in_this_method": true, "net_moment_μB_per_formula_unit": 0.0, "formation_energy_with_spin_orbit_eV_per_atom": -2.387, "band_gap_with_spin_orbit_eV": 0.76, "dimensions_of_bonding": 3, "is_polar": false, "nearest_neighbours_Å": {"Al–O": 1.86, "Pu–O": 1.88, "Tl–O": 2.84}, "neighbours": {"Tl": "8 O at 2.84 to 3.33 Å [3 more O at 3.79 to 3.81 Å]", "Al": "6 O (2 at 1.86 and 4 at 1.91 Å) [AlO₆ octahedron]", "Pu1": "6 O (2 at 1.96 and 4 at 2.02 Å) [PuO₆ octahedron]", "Pu2": "6 O (2 at 1.88, 2 at 2.09 and 2 at 2.22 Å) [PuO₆ octahedron, uneven bonds, angles 87 to 93°]", "O1": "1 Al at 1.86 Å, 1 Pu at 1.96 Å and 1 Tl at 2.84 Å", "O2": "2 Pu at 2.09 Å (136° apart) and 1 Tl at 3.21 Å", "O3": "1 Pu at 1.88 Å, 1 Al at 1.91 Å and 1 Tl at 3.30 Å", "O4": "2 Pu at 2.02 and 2.22 Å (134° apart) and 2 Tl at 2.95 and 3.33 Å"}, "shortest_distances_of_other_pairs_Å": {"Al–Pu": 3.59, "Tl–Al": 3.86, "Tl–Pu": 3.87, "Pu–Pu": 3.88}, "lowest_mixture_of_other_formulas": [{"formula": "PuO2", "space_group": "Fm-3m", "share_of_atoms": 0.5, "formation_energy_eV_per_atom": -3.581, "structure_is_from": "the Materials Project"}, {"formula": "Tl2O3", "space_group": "Ia-3", "share_of_atoms": 0.278, "formation_energy_eV_per_atom": -0.783, "structure_is_from": "the Materials Project"}, {"formula": "Al2O3", "space_group": "R-3c", "share_of_atoms": 0.139, "formation_energy_eV_per_atom": -3.308, "structure_is_from": "the Materials Project"}, {"formula": "O2", "space_group": "C2/m", "share_of_atoms": 0.083, "formation_energy_eV_per_atom": -0.028, "structure_is_from": "the Materials Project"}], "energy_above_that_mixture_meV_per_atom": 150}, "structure": {"cell": {"a": 12.102, "b": 7.766, "c": 7.309, "beta": 119.87}, "sites": [["Tl", "4i", 0.3245, 0, 0.5156], ["Al", "2a", 0, 0, 0], ["Pu", "2c", 0, 0, 0.5], ["Pu", "4e", 0.25, 0.25, 0], ["O", "4i", 0.0541, 0, 0.2873], ["O", "4i", 0.3241, 0, 0.0755], ["O", "8j", 0.1232, 0.1755, 0.0581], ["O", "8j", 0.1313, 0.1827, 0.6609]], "relaxed_in": "r²SCAN", "before_relaxation": {"source": "a calculated one from the Alexandria database", "space_group": "R-3m", "cell": {"a": 7.837, "c": 17.188}, "sites": [["Tl", "6c", 0, 0, 0.3541], ["Al", "3a", 0, 0, 0], ["Pu", "9d", 0.5, 0, 0.5], ["O", "18h", 0.1168, 0.8832, 0.9383], ["O", "18h", 0.1253, 0.8747, 0.1993]]}}, "notes_on_the_results": {"notes": ["The crystal's relaxation moved far from the starting structure.", "The crystal's relaxation began in space group R-3m with 18 atoms in the primitive cell, and didn't keep that symmetry.", "Through its 8 O, Tl shares faces with 1 Al and 3 Pu, edges with 2 Tl, and corners with 4 Pu. Through its 6 O, Al shares faces with 2 Tl, and corners with 6 Pu. Through its 6 O, Pu1 shares faces with 2 Tl, and corners with 4 Tl, 2 Al and 4 Pu (Pu–O–Pu 134°). Through its 6 O, Pu2 shares faces with 2 Tl, and corners with 2 Tl, 2 Al and 4 Pu (Pu–O–Pu 134 to 136°)."]}, "run_times": {"relaxation_and_ground_state": ["The learned potential PET-OMat, first guess at the structure, which DFT may not use (18 atoms): 12 s on 4 vCPUs (AMD EPYC).", "r²SCAN single point, 20 runs: from 26 s (18 atoms, 98 k-points, spin-polarised, light settings) to 5.0 min (36 atoms, 72 k-points, spin-polarised) on 4 vCPUs, summing to 38 min.", "r²SCAN single point, 24 runs (spin-polarised): from 8 s (18 atoms, 128 k-points, light settings) to 4.6 min (36 atoms, 64 k-points, light settings) on 16 vCPUs, summing to 30 min.", "r²SCAN relaxation, 12 runs (spin-polarised): from 27 s (18 atoms, 135 k-points, 2 steps) to 27 min (36 atoms, 36 k-points, 21 steps) on 16 vCPUs, summing to 1.8 h.", "r²SCAN relaxation, 2 runs (36 atoms, 18 k-points, spin-polarised): 6.7 min (2 steps) and 8.0 min (7 steps) on 4 vCPUs (Intel Xeon).", "r²SCAN single point with band energies, 2 runs (36 atoms, 72 k-points, spin-polarised): 1.9 min (bands at 61 k-points) and 3.7 min (bands at 59 k-points) on 16 vCPUs (Intel Xeon).", "r²SCAN single point with band energies (36 atoms, 15 k-points, bands at 10 k-points, spin-polarised): 3.3 min on 4 vCPUs (Intel Xeon).", "r²SCAN+SOC single point with band energies (36 atoms, 15 k-points, bands at 10 k-points): 80 min on 4 vCPUs (Intel Xeon).", "Together these used 47 vCPU-hours."]}}